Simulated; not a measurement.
{"formula": "LaPd2In4", "space_group": "Pnma", "property": "orbital make-up of the electronic states", "method": {"name": "r²SCAN, with Löwdin's projections of the states", "program": "our DFT code", "known_error": "In our tests on 61 crystals, our DFT code and VASP agreed within 0.05 eV on a centre and 1 point on a share nine times in ten, but another choice of orbitals often changes a share by 10 to 60% of itself, and typically moves a centre by 0.1 eV, or by 0.3 for an early metal's d and 0.7 for a metal's p."}, "notes": ["Our DFT code projects the states on free atoms' orbitals, made orthogonal by Löwdin's method, and our own script averages over energy, so counts and shares are approximate.", "A shell's centre is the mean energy of the middle 80% of its filled states, over all its element's atoms, and its marks are the means around their 10% and 90% points. Its count includes its share of the bonds, so a formally empty shell has one too.", "Energies are from the Fermi level, and states are counted down to −12 eV, or −17 for La 5d, In 5s and In 5p. A shell may have gaps between its marks, so its centre is a mean and needn't be a level. Weight in a distant band can pull a mark far out, and the centre too.", "Densities of states are of both spins, and are converged to about 5%, except beside narrow peaks and in dips. Those at the Fermi level are averaged over about 0.1 eV, so beside a steep edge they take in its tail.", "The rest of the states lies in shells that aren't named, such as most elements' outer s, or in no orbital, as between the atoms. Most metals' empty p shells aren't projected on, so their neighbours' counts and shares take in part of that weight.", "The d shell of La is wide enough to take in part of the neighbours' states, so its weight in the filled states and at the Fermi level can be too high.", "The f shell of La is empty in the free atom, so its count is mixed in from other states, and its weight in the filled states and at the Fermi level depends much on the projection.", "These states are calculated without spin–orbit coupling, which would split In 5p."], "values": {"filled_shells": {"La 5d": {"electrons_per_atom": 2.3, "centre_eV": -2.33, "lower_mark_eV": -6.1, "upper_mark_eV": -0.4}, "La 4f": {"electrons_per_atom": 0.2, "centre_eV": -1.5, "lower_mark_eV": -4.2, "upper_mark_eV": -0.2}, "Pd 4d": {"electrons_per_atom": 9.3, "centre_eV": -3.2, "lower_mark_eV": -4.4, "upper_mark_eV": -2.1}, "In 5s": {"electrons_per_atom": 1.1, "centre_eV": -5.61, "lower_mark_eV": -8.0, "upper_mark_eV": -1.6}, "In 5p": {"electrons_per_atom": 1.9, "centre_eV": -2.86, "lower_mark_eV": -6.7, "upper_mark_eV": -0.5}}, "states_at_the_fermi_level_per_eV_per_atom": 0.37, "mean_states_per_eV_per_atom_in_ranges_from_the_fermi_level": {"−1.5 to 0 eV": 0.49, "−0.3 to 0 eV": 0.4, "0 to 0.3 eV": 0.36, "0 to 1.5 eV": 0.35}, "shares_at_the_fermi_level_percent": {"In 5p": 48, "La 5d": 22, "Pd 4d": 13, "In 5s": 9, "La 4f": 4, "the rest": 5}, "states_at_the_fermi_level_per_eV_per_atom_of_its_element": {"La 5d": 0.56, "La 4f": 0.096, "Pd 4d": 0.16, "In 5s": 0.058, "In 5p": 0.31}}, "structure": {"cell": {"a": 18.627, "b": 4.639, "c": 7.199}, "sites": [["La", "4c", 0.1395, 0.25, 0.0187], ["Pd", "4c", 0.2174, 0.25, 0.5322], ["Pd", "4c", 0.462, 0.25, 0.7469], ["In", "4c", 0.0714, 0.25, 0.4956], ["In", "4c", 0.3064, 0.25, 0.231], ["In", "4c", 0.3154, 0.25, 0.8246], ["In", "4c", 0.4656, 0.25, 0.341]], "relaxed_in": "r²SCAN", "starting_structure": "a calculated one from the Alexandria database"}, "ground_state": {"method": "r²SCAN", "program": "our DFT code", "energy_above_hull_meV_per_atom": 0, "magnetic_order": "none"}, "notes_on_the_results": {"notes": ["Within 1.5 eV of the Fermi level the density of states, per eV and atom and averaged over about 0.1 eV, is highest (0.60) at −0.85 eV. Within 1.5 eV of the Fermi level it is lowest (0.24) at +1.20 eV."]}, "run_times": {"this_property": ["Our DFT code, r²SCAN single point with density of states (28 atoms, 120 k-points, 504-point k-mesh for the density of states): 4.0 min on 16 vCPUs (Intel Xeon)."]}}